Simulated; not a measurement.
{"material": "amorphous SiO₂/largely crystalline HfO₂ with an oxide layer of 75% Pa and 25% Ga", "family": "dipole layers between amorphous silica and largely crystalline hafnia", "design": {"dopant": "Pa", "codopant": "Ga", "share": 25}, "added_cations_1e14_per_cm2": {"Ga": 1.81, "Pa": 5.44}, "method": "Learned potentials made this structure. NEP89 quenched the two films, and PET-MAD relaxed them, and then, with every mass set to 25 u, melted the middle of the stack at 5000 K, held it at 3200 K for 4.5 ps, cooled it to 1400 K in 9 ps and then to 100 K, and relaxed it. r²SCAN at 500 eV (PAW, Γ point, dipole correction) then relaxed it for up to 12 steps, towards 0.12 eV/Å. Atoms tagged 0 stayed where the potentials put them, and those tagged 2 moved as one body. The undoped stacks' and crystalline oxides' values were calculated beforehand in the DFT code, with the same PAW files. A threshold shift is the vacuum step of a blank, which is the same stack with a layer of HfO₂, less this stack's.", "check_against_measurements": "This method missed its check: for six elements, differences between mean shifts were 0.32 V off, where 0.25 was allowed and predicting no change gives 0.44. That supports a large change's direction, and not its size. The other quantities are unchecked. No measured shift was compared for Ga. No measured shift was compared for Pa.", "limits": "There is no silicon channel, gate metal or fixed charge, and the layer was put at the interface by hand. The potentials have no explicit long-range electrostatics. PET-MAD's energies favour large dipoles more than r²SCAN's do, so it probably exaggerates differences between layers. The slab's free faces can set its gap. The melt's height is fixed by an assumed volume for each oxide, which the added thickness mostly repeats.", "note": "This is one small glass. Its step scatters from glass to glass by 0.6 to 1.2 V, depending on the layer, so only the mean of many is a prediction. A state's shares are as the DFT code divides it among the atoms, and another division would give other shares.", "zero_of_the_shifts": "The blank only adds HfO₂ to HfO₂, which should shift nothing, yet its vacuum step lies 0.26 ± 0.05 V from that of the stack with no layer, for an unknown cause. So the zero of these shifts is unsure by about that much, and those from the blank were mostly more negative than the measured ones. This layer's mean shift is negative from the blank and positive from the stack with no layer, so the calculation doesn't show which way it moves a threshold.", "threshold_shift_of_all_cells_V": {"mean": -0.136, "standard_error": 0.065, "cells": 128, "mean_from_the_stack_with_no_layer": 0.129}, "r2SCAN": {"vacuum_step_hafnia_less_silica_eV": -2.129, "slab_gap_eV": 2.927, "highest_filled_state_shares": {"O": 0.94, "Si": 0.0, "Hf": 0.01, "Ga": 0.02, "Pa": 0.03}, "lowest_empty_state_shares": {"O": 0.1, "Si": 0.0, "Hf": 0.0, "Ga": 0.0, "Pa": 0.9}, "threshold_shift_V": 0.271, "largest_force_left_eV_per_angstrom": 0.084, "dopants": {"Ga": {"effective_coordination_number": 4.39, "oxygen_bond_angstrom": 1.916, "share_of_its_oxygens_on_Si": 0.25, "share_of_its_oxygens_on_Hf": 0.38}, "Pa": {"effective_coordination_number": 5.22, "oxygen_bond_angstrom": 2.176, "share_of_its_oxygens_on_Si": 0.33, "share_of_its_oxygens_on_Hf": 0.6}}, "Si_O_Si_bridges": 40, "oxygens_on_one_Si": 16, "O_O_bonds": 0}, "structure_from_the_learned_potentials": {"cell_angstrom": [10.5, 10.5, 30.0], "elements": "O O Si O Si O O O O O Si Si O O O O O O O Si O O Si O O O O O Si O O O O Si O Si O Si O O Si O O O Si O O O Si O Si Si Si Si Si O O O O O O O O O Si Si Si Si O Si O Si Hf O O O Hf Hf O O O O O O Hf Hf O O O O O O O O O O O O O O O Hf Hf O O Hf Hf O O Hf Hf O O O Hf O O Hf Hf Hf O Hf O O O O O Hf O O Hf Hf O Hf O O O O Hf Hf O O Hf Hf O O Ga O Pa O O Pa O Pa O Pa Pa Pa O O O O O O O Ga O O O O", "tags": "00010011011110000011101100110101000001010110010010111111110011111000000011221221212122212111122122222211211112222122112211212112221121111212111211111111111111111111111111", "positions_angstrom": [[3.497, 2.172, 6.458], [4.709, 10.22, 8.785], [0.591, 2.062, 8.82], [7.402, 2.546, 9.066], [2.102, 1.363, 6.468], [1.678, 7.81, 5.36], [0.877, 1.889, 10.38], [4.249, 6.381, 12.766], [9.574, 1.588, 8.476], [6.966, 9.666, 11.936], [7.092, 3.929, 9.787], [9.712, 4.936, 11.411], [8.467, 4.304, 10.549], [1.025, 2.388, 5.802], [9.637, 4.157, 6.551], [4.038, 8.484, 6.012], [7.383, 0.137, 8.427], [5.687, 0.768, 6.618], [3.242, 2.897, 10.829], [5.072, 7.708, 12.404], [10.112, 6.259, 10.569], [10.448, 8.305, 9.093], [4.77, 2.496, 10.328], [0.641, 4.129, 11.51], [1.365, 6.654, 7.74], [8.922, 6.267, 8.171], [8.108, 7.923, 10.182], [2.498, 8.314, 9.9], [2.509, 8.99, 6.118], [1.705, 2.192, 12.874], [2.26, 10.498, 5.593], [5.776, 3.734, 10.736], [4.19, 7.248, 8.388], [8.236, 1.189, 9.295], [9.948, 6.637, 5.825], [6.011, 10.142, 7.759], [7.526, 5.428, 6.131], [4.077, 8.596, 9.487], [5.747, 3.474, 6.532], [3.698, 3.461, 13.968], [4.978, 2.168, 7.072], [6.717, 3.169, 16.655], [7.162, 1.673, 12.991], [4.911, 2.234, 8.715], [9.001, 5.64, 6.679], [6.673, 7.208, 12.34], [5.216, 6.1, 6.492], [1.629, 1.094, 8.016], [1.678, 2.846, 11.406], [0.963, 3.523, 8.18], [8.595, 1.565, 18.314], [9.358, 7.16, 9.463], [6.904, 0.763, 11.732], [1.138, 6.799, 15.451], [7.754, 8.286, 11.724], [4.819, 8.328, 10.894], [9.897, 5.082, 18.941], [9.005, 5.291, 12.833], [6.573, 4.87, 8.585], [2.074, 9.091, 7.67], [2.646, 8.09, 17.258], [5.47, 1.192, 11.05], [8.296, 0.902, 10.845], [2.965, 0.955, 14.79], [2.512, 2.425, 14.262], [6.244, 4.941, 6.978], [4.938, 7.596, 7.02], [1.471, 7.997, 8.666], [6.199, 8.6, 7.292], [1.042, 6.544, 6.141], [1.518, 5.007, 5.858], [0.704, 3.779, 6.577], [9.812, 9.696, 20.348], [9.537, 9.054, 18.266], [6.372, 6.514, 22.825], [9.872, 3.991, 22.635], [6.4, 3.502, 20.51], [8.121, 5.399, 23.117], [8.117, 9.278, 24.571], [8.116, 0.048, 21.062], [6.371, 3.99, 22.633], [1.735, 2.537, 20.334], [2.871, 6.514, 22.826], [4.706, 9.435, 16.376], [4.621, 5.4, 23.117], [1.12, 0.152, 23.103], [8.124, 6.839, 24.637], [9.424, 2.887, 17.846], [9.87, 1.271, 22.817], [5.909, 1.168, 15.305], [7.565, 6.67, 18.085], [9.106, 2.857, 14.906], [4.85, 5.211, 20.975], [4.618, 9.279, 24.575], [4.621, 6.838, 24.64], [1.138, 5.01, 21.037], [6.368, 9.242, 22.621], [4.619, 4.025, 24.586], [9.871, 6.517, 22.815], [4.619, 1.583, 24.632], [9.871, 9.245, 22.619], [6.372, 7.989, 24.208], [4.407, 8.573, 18.284], [4.704, 0.179, 21.028], [2.871, 9.24, 22.621], [6.521, 6.484, 19.887], [6.449, 5.263, 16.877], [0.367, 10.36, 16.13], [7.725, 5.316, 20.985], [1.12, 5.399, 23.116], [9.871, 7.987, 24.202], [1.122, 4.026, 24.588], [1.12, 1.583, 24.634], [4.431, 2.709, 20.265], [2.871, 7.988, 24.208], [2.87, 1.266, 22.816], [5.011, 6.702, 17.961], [3.122, 5.84, 17.442], [9.871, 2.733, 24.215], [6.37, 2.732, 24.213], [5.163, 8.002, 20.261], [7.122, 2.712, 14.633], [8.119, 4.025, 24.589], [4.54, 4.729, 16.446], [2.869, 3.99, 22.632], [7.877, 8.093, 20.242], [0.962, 6.037, 17.018], [4.619, 0.15, 23.101], [1.116, 6.838, 24.637], [6.37, 1.266, 22.819], [4.434, 5.239, 14.391], [3.017, 4.385, 20.339], [8.12, 1.583, 24.636], [3.139, 1.042, 20.025], [9.734, 0.988, 19.336], [0.399, 7.883, 20.2], [9.994, 7.681, 15.957], [1.119, 9.278, 24.574], [2.301, 8.098, 20.715], [8.12, 0.153, 23.102], [3.611, 1.029, 18.071], [5.949, 9.909, 18.575], [6.433, 9.579, 20.515], [2.87, 2.732, 24.211], [7.771, 8.843, 15.348], [8.36, 2.853, 20.841], [5.902, 8.639, 15.163], [2.714, 6.078, 15.373], [10.29, 3.968, 16.09], [2.653, 4.219, 18.429], [6.091, 6.761, 15.338], [2.312, 9.781, 15.895], [8.999, 8.116, 12.753], [10.213, 3.369, 20.398], [2.848, 6.57, 19.606], [8.566, 6.758, 14.34], [9.697, 6.975, 18.378], [5.673, 1.309, 17.266], [8.497, 5.325, 16.085], [1.604, 8.202, 14.694], [0.237, 5.702, 14.605], [6.323, 4.597, 18.878], [8.144, 0.618, 17.065], [6.343, 4.472, 14.339], [1.529, 3.014, 15.436], [9.172, 9.61, 16.394], [7.084, 1.878, 18.994], [1.151, 10.382, 20.984], [2.969, 9.441, 19.484], [4.941, 8.792, 13.606]]}, "structure_after_r2SCAN": {"cell_angstrom": [10.5, 10.5, 30.0], "elements": "O O Si O Si O O O O O Si Si O O O O O O O Si O O Si O O O O O Si O O O O Si O Si O Si O O Si O O O Si O O O Si O Si Si Si Si Si O O O O O O O O O Si Si Si Si O Si O Si Hf O O O Hf Hf O O O O O O Hf Hf O O O O O O O O O O O O O O O Hf Hf O O Hf Hf O O Hf Hf O O O Hf O O Hf Hf Hf O Hf O O O O O Hf O O Hf Hf O Hf O O O O Hf Hf O O Hf Hf O O Ga O Pa O O Pa O Pa O Pa Pa Pa O O O O O O O Ga O O O O", "tags": "00010011011110000011101100110101000001010110010010111111110011111000000011221221212122212111122122222211211112222122112211212112221121111212111211111111111111111111111111", "positions_angstrom": [[3.497, 2.172, 6.458], [4.709, 10.22, 8.785], [0.591, 2.062, 8.82], [7.394, 2.539, 9.142], [2.102, 1.363, 6.468], [1.678, 7.81, 5.36], [0.875, 1.862, 10.38], [4.437, 6.199, 12.657], [9.574, 1.588, 8.476], [6.99, 9.699, 12.087], [7.078, 3.947, 9.806], [9.744, 4.929, 11.372], [8.455, 4.329, 10.561], [1.025, 2.388, 5.802], [9.637, 4.157, 6.551], [4.038, 8.484, 6.012], [7.383, 0.137, 8.427], [5.687, 0.768, 6.618], [3.248, 2.865, 10.815], [5.124, 7.62, 12.383], [10.128, 6.252, 10.533], [10.448, 8.305, 9.093], [4.779, 2.482, 10.321], [0.669, 4.114, 11.474], [1.365, 6.654, 7.74], [8.922, 6.267, 8.171], [8.12, 7.961, 10.203], [2.506, 8.315, 9.901], [2.509, 8.99, 6.118], [1.731, 2.17, 12.862], [2.26, 10.498, 5.593], [5.754, 3.743, 10.744], [4.19, 7.248, 8.388], [8.236, 1.189, 9.295], [9.948, 6.637, 5.825], [6.011, 10.142, 7.759], [7.526, 5.428, 6.131], [4.084, 8.59, 9.489], [5.747, 3.474, 6.532], [3.931, 3.208, 13.804], [4.978, 2.168, 7.072], [6.944, 2.966, 16.575], [7.271, 1.85, 12.812], [4.911, 2.234, 8.715], [9.001, 5.64, 6.679], [6.756, 7.26, 12.389], [5.216, 6.1, 6.492], [1.629, 1.094, 8.016], [1.691, 2.82, 11.386], [0.963, 3.523, 8.18], [9.014, 1.406, 18.302], [9.351, 7.173, 9.456], [6.942, 0.774, 11.705], [1.591, 6.406, 15.172], [7.827, 8.341, 11.758], [4.837, 8.308, 10.911], [10.41, 4.984, 18.726], [9.094, 5.287, 12.814], [6.573, 4.87, 8.585], [2.074, 9.091, 7.67], [3.151, 7.915, 16.957], [5.493, 1.174, 11.044], [8.329, 0.777, 10.812], [3.118, 0.816, 14.663], [2.654, 2.305, 14.183], [6.244, 4.941, 6.978], [4.938, 7.596, 7.02], [1.471, 7.997, 8.666], [6.199, 8.6, 7.292], [1.042, 6.544, 6.141], [1.518, 5.007, 5.858], [0.704, 3.779, 6.577], [10.363, 9.631, 20.241], [9.917, 9.025, 18.275], [6.874, 6.359, 22.687], [10.374, 3.836, 22.497], [6.882, 3.282, 20.394], [8.624, 5.244, 22.979], [8.619, 9.123, 24.432], [8.602, -0.151, 20.915], [6.874, 3.835, 22.495], [2.173, 2.441, 20.216], [3.373, 6.359, 22.688], [5.077, 9.419, 16.299], [5.123, 5.245, 22.979], [1.622, -0.004, 22.964], [8.626, 6.684, 24.499], [9.709, 2.8, 17.841], [10.372, 1.116, 22.679], [6.468, 0.909, 15.17], [7.957, 6.418, 18.009], [9.485, 2.64, 14.886], [5.311, 5.1, 20.852], [5.121, 9.124, 24.436], [5.123, 6.684, 24.502], [1.626, 4.913, 20.891], [6.87, 9.087, 22.483], [5.121, 3.87, 24.448], [10.373, 6.362, 22.677], [5.121, 1.428, 24.493], [10.374, 9.09, 22.481], [6.874, 7.834, 24.069], [4.836, 8.383, 18.156], [5.2, 0.013, 20.885], [3.373, 9.085, 22.482], [6.911, 6.275, 19.811], [6.783, 5.082, 16.792], [0.828, 10.019, 15.995], [8.217, 5.12, 20.829], [1.622, 5.244, 22.978], [10.374, 7.832, 24.064], [1.624, 3.87, 24.45], [1.622, 1.428, 24.495], [4.868, 2.582, 20.274], [3.373, 7.833, 24.07], [3.372, 1.111, 22.677], [5.411, 6.506, 17.817], [3.482, 5.709, 17.282], [10.373, 2.578, 24.077], [6.873, 2.577, 24.075], [5.58, 7.845, 20.14], [7.513, 2.587, 14.579], [8.622, 3.87, 24.451], [4.883, 4.655, 16.231], [3.371, 3.835, 22.494], [8.284, 7.837, 20.102], [1.34, 6.004, 16.796], [5.121, -0.005, 22.963], [1.618, 6.683, 24.499], [6.872, 1.112, 22.681], [4.762, 4.924, 14.166], [3.494, 4.226, 20.23], [8.622, 1.428, 24.497], [3.597, 0.922, 19.966], [10.253, 0.924, 19.253], [0.873, 7.793, 20.044], [9.849, 7.574, 16.107], [1.622, 9.123, 24.435], [2.778, 8.0, 20.558], [8.623, -0.002, 22.964], [4.186, 1.027, 18.061], [6.446, 9.634, 18.406], [6.914, 9.384, 20.362], [3.373, 2.577, 24.073], [8.038, 8.966, 15.11], [8.853, 2.692, 20.688], [6.227, 8.648, 15.017], [3.087, 5.792, 15.11], [10.533, 3.875, 16.096], [3.084, 4.121, 18.319], [6.618, 6.759, 15.264], [2.724, 9.445, 15.506], [9.106, 8.095, 12.722], [10.656, 3.354, 20.215], [3.308, 6.535, 19.38], [8.725, 6.729, 14.328], [10.002, 6.937, 18.293], [6.112, 1.025, 17.139], [8.744, 5.062, 15.942], [1.672, 7.882, 14.54], [0.422, 5.51, 14.522], [6.706, 4.38, 18.775], [8.616, 0.49, 17.014], [6.677, 4.352, 14.278], [1.807, 2.977, 15.41], [9.523, 9.48, 16.285], [7.48, 1.63, 18.944], [1.714, 10.265, 20.855], [3.419, 9.327, 19.283], [4.873, 8.594, 13.704]]}, "run_times": ["melt and quench of 2 cells with the learned potential PET-MAD, 64 runs (170 atoms): 2,707 to 6,638 s each on 4 vCPUs (AMD EPYC, Intel Xeon).", "r²SCAN relaxation, 128 runs (170 atoms): 291 to 1,567 s each on 16 vCPUs (AMD EPYC, Intel Xeon).", "HSE06 single point, 4 runs (170 atoms): 476 to 1,054 s each on 16 vCPUs (AMD EPYC, Intel Xeon)."]}